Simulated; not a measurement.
{"formula": "SrGeP2", "space_group": "I-42d", "property": "refractive index and optical absorption", "method": {"name": "r²SCAN by independent particles, moved to HSE06's gap, without excitons, local fields, phonons or spin–orbit coupling", "program": "dft", "known_error": "In our tests on 54 crystals with direct gaps over 1.2 eV, it missed the refractive index measured below the gap by 3% on average, while Abbe numbers were about a quarter too high, and absorption near the edge was often only half the measured."}, "notes": ["The onsets share the error of HSE06's gap. In our tests on 150 semiconductors to which it gave 1 to 4 eV, HSE06 missed the measured gap by 0.3 eV on average, and was up to about 1 eV too narrow in ionic ones."], "caution": "Some of these results are doubtful; see the notes after them.", "structure": {"cell": {"a": 6.961, "c": 8.03}, "sites": [["Sr", "4a", 0, 0, 0], ["Ge", "4b", 0, 0, 0.5], ["P", "8d", 0.3332, 0.25, 0.125]], "relaxed_in": "r²SCAN", "starting_structure": "a calculated one from the Alexandria database"}, "values": {"refractive_index_at_long_wavelengths": 2.99, "electronic_permittivity": 8.94, "refractive_index_at_589_nm": 3.43, "refractive_index_at_589_nm_by_polarisation": {"across c": 3.51, "along c": 3.25}, "birefringence_at_long_wavelengths": 0.278, "birefringence_at_589_nm": 0.262, "abbe_number": null, "onset_of_direct_absorption_at_1_per_μm_eV": 2.34, "onset_above_band_gap_eV": 1.02, "onset_of_direct_absorption_at_10_per_μm_eV": 2.69, "direct_absorption_at_589_nm_per_μm": 0.025, "efficiency_of_an_ideal_solar_cell_0.5_μm_thick_by_direct_absorption_percent": 8.0}, "ground_state": {"method": "r²SCAN", "program": "dft", "energy_above_hull_meV_per_atom": 63, "magnetic_order": "none"}, "notes_on_the_results": {"notes": ["Every transition is moved up by 0.38 eV, which makes the least direct gap 2.01 eV, as in HSE06. The band gap in HSE06 is 1.32 eV, and without phonons nothing is absorbed between the two.", "The transition across r²SCAN's least direct gap, at Γ, is forbidden or nearly so: its Kane energy 2|p|²/m is under 0.01 eV. The first transition at that point whose mean Kane energy is 1 eV or more lies 0.26 eV higher.", "Direct absorption that is under 1 per μm, but can still matter in a thick piece, begins at the least direct gap of 2.01 eV.", "Some polarisation reaches 1 per μm at 2.28 eV, and at 2.42 eV all of them do, a spread of 0.14 eV. By axis, it is first reached at 2.42 eV across c and 2.28 eV along c.", "Up to 9 eV, the mean ε₂, smoothed by 0.1 eV, has peaks of 16 at 3.9 eV and 16 at 4.7 eV.", "Light of 589 nm lies above the direct gap, so the index there is the real part of a complex one, which we haven't tested and which can change fast with the wavelength. The mean index rises by 0.5283 from 656 to 486 nm, for an Abbe number of 4.6, which doesn't count, since the crystal absorbs at or near those wavelengths.", "Sunlight (AM1.5G) offers 35.3 mA/cm² above the band gap of 1.32 eV, of which a film 500 nm thick on a mirror, with no reflection at its front, absorbs 8.8 by direct transitions. With only the radiative loss of a perfect absorber with that gap, a film's efficiency would be 8.0%. With so indirect a gap a real film also absorbs with a phonon's help, as silicon does, and could be far more efficient.", "The remaining notes are on the crystal's structure and ground state.", "At its size, the gap in r²SCAN is typically 20 to 40% too narrow, by our tests, and can be under half the real one."]}, "run_times": {"this_property": ["HSE06 single point with band energies (8 atoms, 5×5×5 k-mesh, bands at 5 k-points): 26 s on 16 vCPUs (AMD EPYC).", "r²SCAN single point with independent-particle optics (8 atoms, 5×5×5 k-mesh, 81 bands, k·p interpolation between the k-points): 39 s on 4 vCPUs (AMD EPYC).", "r²SCAN single point with independent-particle optics (8 atoms, 5×5×5 k-mesh, 1 k-point for the optics, 25 empty bands): 12 s on 4 vCPUs (AMD EPYC).", "Together these used 10 vCPU-minutes."]}}